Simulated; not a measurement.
{"material": "amorphous La₆₄Al₂₇Zr₉ oxide", "family": "amorphous high-κ oxides", "design": {"base": "La", "second": "Zr", "second_percent": 9, "third": "Al", "third_percent": 27, "fourth": null, "fourth_percent": 0, "nitrogen": 0}, "nominal_atomic_percent": {"Al": 10.61, "La": 25.15, "O": 60.71, "Zr": 3.54}, "method": "One cell of this glass, which learned potentials quenched from the melt and DFT then relaxed. One cell's values scatter about the glass's. Springs kept the hot anions from pairing. So fast a quench leaves more disorder than a real glass has, and the composition may really crystallise or unmix. VASP then calculated the cells in r²SCAN+rVV10 at one k-point, without spin. A cell counts as relaxed if no force is over 0.15 eV/Å. A learned potential proposes how the ions follow a strain or a field, and directions in which it slides are pinned. That can leave one cell's modulus a fifth too high. The moduli are Voigt's averages, an upper bound. Neighbours are counted within 1.32 times the cation's usual distance to its three nearest anions, and their means are over the cations. The mean bond length averages each kind of bond's median. The formation energy is from the elements' crystals and molecules, whose runs had their own cutoff and k-meshes, with no correction. The electrons' responses are plain r²SCAN's. The spectrum is of independent electrons on a finer mesh, with the empty bands raised by HSE06's shift. Tauc's line is fitted where α is 30,000 to 200,000 per cm, and no gap is given where it ends well below the cells' lowest transitions. The index is at 633 nm, from ε∞ in a finite field, with that spectrum's dispersion.", "check_against_measurements": {"summary": "Against measurements on dense films and bulk glasses of oxides and oxynitrides, this method's mean error, and its root-mean-square error in a change, were: density 1% low and 5% (45 cases); Young's modulus 18% low and 21% (29 cases); index 1% high and 3% (34 cases); dielectric constant κ 3% low and 37% (76 cases); Tauc gap 13% low and 23% (31 cases, and 1 with no value). Over amorphous materials of all sorts, they were 1% high and 2% for 50 bond lengths, and 1% high and 13% for 53 coordination numbers. No formation energy or thermal conductivity was compared.", "properties": {"density": {"bar": "met", "least_change_taken_as_resolved": "12%"}, "Young's modulus": {"bar": "missed, with an error in a change of 21% (23% among films), against a bar of 11% and 64% for predicting no change", "least_change_taken_as_resolved": "26%"}, "refractive index": {"bar": "missed, with an error in a change of 4.1% among films, against a bar of 3.5% and 19% for predicting no change", "least_change_taken_as_resolved": "7%"}, "dielectric constant κ": {"bar": "missed, with an error in a change of 37% (45% among films), against a bar of 15% and 90% for predicting no change", "least_change_taken_as_resolved": "57%"}, "Tauc gap": {"bar": "missed, with an error in a change of 23%, against a bar of 9% and 39% for predicting no change", "least_change_taken_as_resolved": "26%"}, "mean bond length": {"bar": "missed, with an error in a change of 2.7% among films, against a bar of 2% and 22% for predicting no change", "least_change_taken_as_resolved": "4%"}, "mean coordination number": {"bar": "missed, with an error in a change of 13% (15% among films), against a bar of 10% and 69% for predicting no change", "least_change_taken_as_resolved": "17%"}}}, "known_limit": "In the comparison with measurements, five of nine films with much La or Zr had a calculated κ of 1.6 to 1.8 times the measured one, though two of LaLuO₃ had a third too little. So a rise in κ that comes from adding either may not be real.", "atoms_in_the_cell": {"Al": 11, "La": 25, "O": 60, "Zr": 3}, "density_g_per_cm3": 5.576, "youngs_modulus_gpa": 92.438, "mean_coordination": 6.051, "mean_bond_length_angstrom": 2.324, "formation_energy_ev_per_atom": -3.597, "bulk_modulus_gpa": 88.417, "shear_modulus_gpa": 34.862, "failures": [], "structure_from_the_learned_potential": {"cubic_cell_side_angstrom": 11.438, "positions_angstrom": {"Al": [[5.842, 4.097, 4.57], [11.236, 4.139, 6.291], [0.482, 3.244, 8.502], [3.995, 1.587, 3.989], [2.373, 10.129, 4.564], [9.323, 7.788, 2.404], [6.909, 7.221, 4.086], [10.275, 2.635, 0.881], [5.54, 5.491, 2.085], [11.201, 5.69, 1.117], [3.423, 8.678, 9.952]], "La": [[8.965, 3.898, 9.823], [3.387, 7.603, 1.994], [3.933, 3.843, 7.246], [8.881, 9.307, 5.772], [7.388, 5.831, 7.041], [0.459, 8.893, 0.529], [0.46, 7.477, 4.257], [0.146, 0.958, 6.029], [5.544, 5.717, 10.104], [3.96, 11.235, 7.007], [9.209, 4.227, 3.856], [1.437, 0.646, 2.341], [2.57, 3.525, 0.328], [4.175, 7.345, 5.959], [1.066, 0.516, 10.299], [7.021, 2.054, 1.328], [7.206, 1.396, 6.299], [9.473, 11.131, 2.582], [9.117, 0.208, 9.535], [2.242, 4.506, 3.691], [6.963, 8.802, 0.616], [5.91, 10.378, 3.786], [1.494, 6.284, 9.001], [4.494, 11.123, 0.436], [9.61, 7.742, 9.622]], "O": [[11.315, 7.717, 7.897], [2.568, 9.754, 11.085], [1.581, 3.922, 9.618], [11.219, 9.923, 9.669], [6.901, 3.63, 10.959], [6.248, 4.195, 8.231], [4.309, 3.684, 9.937], [6.542, 8.39, 5.331], [10.273, 10.68, 7.142], [11.201, 0.5, 3.88], [5.631, 7.227, 8.046], [8.156, 6.182, 4.763], [9.41, 8.499, 0.791], [11.353, 6.621, 10.954], [2.733, 2.45, 2.874], [6.388, 4.141, 2.836], [2.588, 0.488, 4.765], [11.223, 11.003, 0.971], [10.102, 8.869, 3.594], [2.02, 9.688, 2.912], [3.295, 7.016, 10.533], [8.247, 8.095, 7.64], [7.655, 8.155, 2.81], [6.089, 0.978, 10.84], [4.3, 3.218, 4.776], [0.953, 7.21, 1.98], [4.971, 9.271, 1.836], [4.93, 1.702, 7.835], [10.133, 2.925, 5.68], [10.976, 1.858, 8.947], [5.119, 9.243, 10.022], [2.675, 6.862, 4.177], [0.478, 2.12, 0.62], [1.216, 3.124, 6.84], [10.107, 4.329, 0.407], [0.078, 5.195, 4.951], [9.283, 2.329, 2.354], [5.217, 0.761, 5.187], [7.307, 3.401, 5.235], [5.398, 6.641, 3.431], [10.008, 6.186, 2.442], [10.824, 4.591, 7.975], [4.866, 0.862, 2.567], [8.056, 6.032, 9.52], [2.86, 5.802, 7.211], [2.57, 8.759, 8.384], [3.928, 9.603, 5.187], [2.888, 1.199, 0.032], [9.138, 1.769, 11.23], [6.396, 10.575, 7.354], [3.842, 5.122, 1.786], [5.411, 5.319, 5.8], [1.14, 9.526, 5.698], [8.058, 11.163, 4.717], [6.103, 6.502, 0.768], [0.98, 4.583, 1.806], [7.933, 9.536, 9.908], [7.299, 11.023, 1.689], [1.689, 0.014, 7.887], [7.828, 1.888, 8.612]], "Zr": [[0.674, 9.572, 7.788], [6.569, 8.994, 8.471], [5.917, 2.454, 9.494]]}}, "structure_relaxed_by_dft": {"cubic_cell_side_angstrom": 11.421, "positions_angstrom": {"Al": [[5.835, 4.115, 4.565], [11.211, 4.139, 6.268], [0.458, 3.242, 8.477], [3.994, 1.592, 3.984], [2.37, 10.112, 4.536], [9.296, 7.777, 2.418], [6.891, 7.208, 4.098], [10.267, 2.628, 0.882], [5.581, 5.468, 2.057], [11.194, 5.701, 1.129], [3.424, 8.668, 9.923]], "La": [[8.933, 3.899, 9.824], [3.387, 7.555, 1.971], [3.925, 3.844, 7.252], [8.869, 9.265, 5.75], [7.374, 5.818, 7.035], [0.456, 8.907, 0.54], [0.468, 7.47, 4.251], [0.136, 0.956, 6.026], [5.535, 5.708, 10.105], [3.951, 11.218, 6.987], [9.19, 4.221, 3.834], [1.45, 0.647, 2.328], [2.558, 3.519, 0.326], [4.144, 7.35, 6.003], [1.06, 0.522, 10.265], [7.022, 2.04, 1.327], [7.22, 1.396, 6.292], [9.464, 11.108, 2.597], [9.09, 0.198, 9.527], [2.258, 4.505, 3.701], [6.958, 8.809, 0.63], [5.899, 10.355, 3.792], [1.493, 6.262, 9.012], [4.47, 11.1, 0.448], [9.613, 7.726, 9.606]], "O": [[11.319, 7.691, 7.869], [2.558, 9.749, 11.045], [1.551, 3.914, 9.604], [11.213, 9.893, 9.645], [6.857, 3.622, 10.976], [6.271, 4.171, 8.231], [4.289, 3.716, 9.883], [6.5, 8.354, 5.355], [10.266, 10.642, 7.119], [11.203, 0.515, 3.865], [5.611, 7.215, 8.064], [8.169, 6.199, 4.765], [9.396, 8.508, 0.815], [11.333, 6.615, 10.935], [2.725, 2.452, 2.873], [6.424, 4.122, 2.836], [2.588, 0.483, 4.746], [11.19, 11.008, 0.961], [10.094, 8.852, 3.599], [2.019, 9.672, 2.879], [3.271, 7.016, 10.533], [8.246, 8.085, 7.624], [7.639, 8.179, 2.847], [6.069, 0.965, 10.831], [4.302, 3.224, 4.755], [0.922, 7.193, 1.964], [4.946, 9.242, 1.854], [4.875, 1.695, 7.851], [10.115, 2.917, 5.65], [10.946, 1.842, 8.905], [5.116, 9.235, 10.016], [2.683, 6.846, 4.165], [0.486, 2.119, 0.623], [1.207, 3.126, 6.82], [10.101, 4.323, 0.411], [0.079, 5.19, 4.923], [9.273, 2.316, 2.35], [5.221, 0.781, 5.172], [7.295, 3.428, 5.257], [5.411, 6.582, 3.421], [9.966, 6.171, 2.432], [10.773, 4.581, 7.952], [4.841, 0.853, 2.555], [8.042, 6.031, 9.516], [2.823, 5.788, 7.205], [2.615, 8.748, 8.334], [3.922, 9.584, 5.161], [2.891, 1.207, 0.004], [9.126, 1.768, 11.214], [6.376, 10.569, 7.354], [3.887, 5.094, 1.722], [5.387, 5.326, 5.805], [1.137, 9.497, 5.668], [8.052, 11.139, 4.722], [6.14, 6.516, 0.764], [0.988, 4.585, 1.817], [7.93, 9.509, 9.904], [7.287, 11.008, 1.692], [1.695, 0.007, 7.875], [7.801, 1.874, 8.602]], "Zr": [[0.686, 9.545, 7.763], [6.568, 8.982, 8.461], [5.893, 2.446, 9.485]]}}, "run_times": ["melt and quench on the learned potential PET-MAD-S 1.6 (with VASP's single points, to correct its pressure), 6 runs (97 to 102 atoms): 6,599 to 7,079 s each on 4 vCPUs (AMD EPYC).", "r²SCAN+rVV10 relaxation in VASP, 6 runs (97 to 102 atoms): 670 to 790 s each on 16 vCPUs (AMD EPYC).", "r²SCAN response to a field in VASP, 4 runs (97 to 102 atoms): 2,061 to 4,065 s each on 16 vCPUs (AMD EPYC, Intel Xeon).", "r²SCAN+rVV10 force constants in VASP, 4 runs (97 to 102 atoms): 757 to 1,688 s each on 16 vCPUs (AMD EPYC, Intel Xeon).", "r²SCAN+rVV10 elastic constants in VASP, 6 runs (97 to 102 atoms): 1,717 to 3,585 s each on 16 vCPUs (AMD EPYC).", "HSE06 levels in VASP, 4 runs (97 to 102 atoms): 372 to 579 s each on 16 vCPUs (AMD EPYC, Intel Xeon).", "r²SCAN optical spectrum in VASP, 4 runs (97 to 102 atoms): 1,369 to 2,041 s each on 16 vCPUs (AMD EPYC)."]}